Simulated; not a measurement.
{"formula": "Mg2Pd3In2", "space_group": "R-3m", "property": "Bader charges", "method": {"name": "r²SCAN, with Bader's analysis of the density", "program": "our DFT code", "known_error": "In our tests on over 100 crystals, our DFT code's and VASP's mean charges of an element differed by 0.01 e in the median, and by about 0.3 e at most, in perchlorates, where our DFT code's match a calculation with all the electrons."}, "notes": ["Sites are numbered by element in the order of the structure's list, and are given only where an element's atoms differ by 0.05 e or more.", "A Bader charge is not an oxidation state: in a salt it's usually smaller, and in an alloy it also counts how the atoms share the space.", "Our own script averages the atoms' charges, and gives any maximum of the density on a bond between two like atoms of a non-metal or metalloid to those atoms.", "Electrons between the atoms, as in an electride, count as an atom's unless the density has a maximum there."], "structure": {"cell": {"a": 4.556, "c": 21.613}, "sites": [["Mg", "6c", 0, 0, 0.1295], ["Pd", "3a", 0, 0, 0], ["Pd", "6c", 0, 0, 0.2559], ["In", "6c", 0, 0, 0.3858]], "relaxed_in": "r²SCAN", "starting_structure": "a calculated one from the Alexandria database"}, "values": {"mean_charges_e": {"Mg": 1.53, "Pd": -1.29, "In": 0.41}, "charges_of_unlike_sites_e": {"Pd1": -0.71, "Pd2": -1.59}, "mean_basin_volumes_Å3": {"Mg": 7.0, "Pd": 25.6, "In": 19.4}}, "ground_state": {"method": "r²SCAN", "program": "our DFT code", "energy_above_hull_meV_per_atom": 49, "magnetic_order": "none"}, "run_times": {"this_property": ["Our DFT code, r²SCAN single point with Bader charges (7 atoms, 864 k-points): 28 s on 4 vCPUs (AMD EPYC)."]}}